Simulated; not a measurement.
{"formula": "Ba3SrZn2W2O12", "space_group": "R3m", "property": "orbital make-up of the electronic states", "method": {"name": "r²SCAN, with Löwdin's projections of the states", "program": "our DFT code", "known_error": "In our tests on 61 crystals, our DFT code and VASP agreed within 0.05 eV on a centre and 1 point on a share nine times in ten, but another choice of orbitals often changes a share by 10 to 60% of itself, and typically moves a centre by 0.1 eV, or by 0.3 for an early metal's d and 0.7 for a metal's p."}, "notes": ["Our DFT code projects the states on free atoms' orbitals, made orthogonal by Löwdin's method, and our own script averages over energy, so counts and shares are approximate.", "A shell's centre is the mean energy of the middle 80% of its filled states, over all its element's atoms, and its marks are the means around their 10% and 90% points. Its count includes its share of the bonds, so a formally empty shell has one too.", "What a shell has below the lowest energy that is counted, as in the 2s bands of N, O and F, is left out, so its count can be short.", "In our tests against measurement (in arXiv:1505.05245 and arXiv:2007.11150), r²SCAN put the d states of Zn and Cd 1.6 to 3.2 eV too high.", "Energies are from the valence-band top, and states are counted down to −12 eV, or −17 for Ba 5p and Zn 3d. A shell may have gaps between its marks, so its centre is a mean and needn't be a level. Weight in a distant band can pull a mark far out, and the centre too.", "The shares of the highest filled and the lowest empty state are means over any states that are degenerate with them. Those within 0.3 eV can differ, since a flatter band nearby can outweigh that state.", "The rest of the states lies in shells that aren't named, such as most elements' outer s, or in no orbital, as between the atoms. Most metals' empty p shells aren't projected on, so their neighbours' counts and shares take in part of that weight.", "The empty d shells of Ba and Sr are projected on for the shares, and not for the counts.", "The d shells of Ba and Sr are wide enough to take in part of the neighbours' states, so their weight in the filled states can be too high.", "These states are calculated without spin–orbit coupling, which would split Ba 5p and W 5d.", "The remaining notes are on the crystal's structure and ground state.", "In a wide-gap oxide of Ti, V, Nb, Ta, Mo or W, the gap in r²SCAN is typically 0 to 15% below the measured edge of absorption, by our tests."], "structure": {"cell": {"a": 5.716, "c": 27.984}, "sites": [["Ba", "3a", 0, 0, 0], ["Ba", "3a", 0, 0, 0.2499], ["Ba", "3a", 0, 0, 0.4997], ["Sr", "3a", 0, 0, 0.7498], ["Zn", "3a", 0, 0, 0.1246], ["Zn", "3a", 0, 0, 0.6251], ["W", "3a", 0, 0, 0.3756], ["W", "3a", 0, 0, 0.8739], ["O", "9b", 0.1576, 0.8424, 0.8339], ["O", "9b", 0.1599, 0.8401, 0.3362], ["O", "9b", 0.1745, 0.8255, 0.0816], ["O", "9b", 0.1748, 0.8252, 0.5806]], "relaxed_in": "r²SCAN", "starting_structure": "a calculated one from the Materials Project"}, "values": {"filled_shells": {"Ba 5p": {"electrons_per_atom": 5.9, "centre_eV": -10.28, "lower_mark_eV": -10.6, "upper_mark_eV": -8.6}, "Zn 3d": {"electrons_per_atom": 9.9, "centre_eV": -4.16, "lower_mark_eV": -5.2, "upper_mark_eV": -1.9}, "W 5d": {"electrons_per_atom": 3.1, "centre_eV": -4.07, "lower_mark_eV": -5.6, "upper_mark_eV": -2.9}, "O 2p": {"electrons_per_atom": 5.1, "centre_eV": -2.08, "lower_mark_eV": -4.9, "upper_mark_eV": -0.4}}, "shares_within_0.3_eV_of_the_valence_band_top_percent": {"O 2p": 90, "Zn 3d": 6, "Ba 5d": 1, "the rest": 2}, "shares_within_0.3_eV_of_the_conduction_band_bottom_percent": {"W 5d": 62, "O 2p": 23, "Ba 5d": 7, "Sr 4d": 2, "the rest": 5}, "shares_of_the_highest_filled_state_percent": {"O 2p": 84, "Zn 3d": 13, "the rest": 2}, "shares_of_the_lowest_empty_state_percent": {"W 5d": 66, "O 2p": 16, "Ba 5d": 10, "Sr 4d": 3, "Zn 3d": 1, "the rest": 4}}, "ground_state": {"method": "r²SCAN", "program": "our DFT code", "energy_above_hull_meV_per_atom": 6, "magnetic_order": "none"}, "notes_on_the_results": {"notes": ["The highest energy at which Ba 5p holds most of the states is −9.92 eV, and the next band begins 3.85 eV above that."]}, "run_times": {"this_property": ["Our DFT code, r²SCAN single point with density of states, 2 runs (20 atoms, 5×5×5 k-mesh, 12×12×12 k-mesh for the density of states): 71 to 72 s each on 16 vCPUs (AMD EPYC).", "Of these, the runs added for the analysis of the shells (methods run: r²SCAN) used 19 vCPU-minutes.", "Of these, the runs added for the analysis of the band edges (methods run: r²SCAN) used 19 vCPU-minutes.", "A calculation may also rest on runs that weren't added for it."]}}